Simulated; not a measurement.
{"material": "amorphous SiO₂/largely crystalline HfO₂ with an oxide layer of 50% B and 50% Zr", "family": "dipole layers between amorphous silica and largely crystalline hafnia", "design": {"dopant": "B", "codopant": "Zr", "share": 50}, "added_cations_1e14_per_cm2": {"B": 3.63, "Zr": 3.63}, "method": "Learned potentials made this structure. NEP89 quenched the two films, and PET-MAD relaxed them, and then, with every mass set to 25 u, melted the middle of the stack at 5000 K, held it at 3200 K for 4.5 ps, cooled it to 1400 K in 9 ps and then to 100 K, and relaxed it. r²SCAN at 500 eV (PAW, Γ point, dipole correction) then relaxed it for up to 12 steps, towards 0.12 eV/Å. Atoms tagged 0 stayed where the potentials put them, and those tagged 2 moved as one body. The undoped stacks' and crystalline oxides' values were calculated beforehand in the DFT code, with the same PAW files. A threshold shift is the vacuum step of a blank, which is the same stack with a layer of HfO₂, less this stack's.", "check_against_measurements": "This method missed its check: for six elements, differences between mean shifts were 0.32 V off, where 0.25 was allowed and predicting no change gives 0.44. That supports a large change's direction, and not its size. The other quantities are unchecked. No measured shift was compared for B. No measured shift was compared for Zr.", "limits": "There is no silicon channel, gate metal or fixed charge, and the layer was put at the interface by hand. The potentials have no explicit long-range electrostatics. PET-MAD's energies favour large dipoles more than r²SCAN's do, so it probably exaggerates differences between layers. The slab's free faces can set its gap. The melt's height is fixed by an assumed volume for each oxide, which the added thickness mostly repeats.", "note": "This is one small glass. Its step scatters from glass to glass by 0.6 to 1.2 V, depending on the layer, so only the mean of many is a prediction. A state's shares are as the DFT code divides it among the atoms, and another division would give other shares.", "zero_of_the_shifts": "The blank only adds HfO₂ to HfO₂, which should shift nothing, yet its vacuum step lies 0.26 ± 0.05 V from that of the stack with no layer, for an unknown cause. So the zero of these shifts is unsure by about that much, and those from the blank were mostly more negative than the measured ones. This layer's mean shift is negative from the blank and positive from the stack with no layer, so the calculation doesn't show which way it moves a threshold.", "threshold_shift_of_all_cells_V": {"mean": -0.126, "standard_error": 0.064, "cells": 127, "mean_from_the_stack_with_no_layer": 0.138}, "r2SCAN": {"vacuum_step_hafnia_less_silica_eV": -1.927, "slab_gap_eV": 3.994, "highest_filled_state_shares": {"O": 0.93, "Si": 0.01, "Hf": 0.05, "Zr": 0.01, "B": 0.0}, "lowest_empty_state_shares": {"O": 0.4, "Si": 0.0, "Hf": 0.6, "Zr": 0.0, "B": 0.0}, "threshold_shift_V": 0.137, "largest_force_left_eV_per_angstrom": 0.104, "dopants": {"B": {"effective_coordination_number": 2.97, "oxygen_bond_angstrom": 1.367, "share_of_its_oxygens_on_Si": 0.42, "share_of_its_oxygens_on_Hf": 0.5}, "Zr": {"effective_coordination_number": 5.27, "oxygen_bond_angstrom": 2.092, "share_of_its_oxygens_on_Si": 0.32, "share_of_its_oxygens_on_Hf": 0.58}}, "Si_O_Si_bridges": 43, "oxygens_on_one_Si": 10, "O_O_bonds": 0}, "structure_from_the_learned_potentials": {"cell_angstrom": [10.5, 10.5, 29.0], "elements": "O O Si O Si O Si O O O O Si O Si O O Si O O O O O O Si O O O O Si O O O Si Si Si O O Si O O Si O Si O O Si Si O O Si O Si Si O Si Si O O O O O O O O O O O Si O O Si Si Hf O O Hf O Hf Hf O O O O O O Hf O Hf O O O O O Hf Hf O Hf Hf O O Hf Hf O O Hf Hf Hf O O Hf O Hf O O O O O O Hf Hf O O O Hf O Hf O O O O O O O O O O O O Hf O O O Hf Hf O O Zr O O Zr Zr O B B O O O O O O O O Zr O B B", "tags": "1110001100010010101011111100111101111010010011000101000010111001101101012222221122122222112122221221112112112121112222121212112111211111211211211111111111111111111111", "positions_angstrom": [[7.063, 3.187, 10.792], [3.244, 6.059, 9.975], [0.427, 6.317, 11.033], [10.055, 2.446, 9.121], [4.059, 4.326, 6.171], [10.076, 6.903, 7.963], [3.206, 6.631, 11.496], [8.022, 1.218, 12.377], [9.13, 8.247, 6.084], [6.52, 6.773, 7.926], [8.006, 0.011, 6.016], [4.581, 9.12, 10.813], [5.602, 4.932, 6.105], [1.937, 6.441, 5.863], [0.974, 7.404, 9.925], [5.473, 0.71, 6.754], [5.774, 6.629, 13.219], [7.048, 4.171, 8.158], [5.798, 8.251, 13.608], [9.766, 10.467, 7.869], [9.078, 0.27, 10.274], [5.594, 8.097, 10.076], [4.164, 10.187, 9.71], [4.002, 1.265, 9.454], [5.426, 1.984, 9.135], [9.675, 6.946, 11.84], [3.003, 5.303, 5.325], [2.064, 6.485, 7.489], [8.846, 10.453, 11.833], [8.207, 3.665, 13.207], [2.022, 3.775, 9.415], [4.426, 6.136, 12.453], [3.913, 1.186, 6.598], [8.184, 7.503, 11.527], [6.186, 3.41, 9.419], [5.256, 9.964, 12.038], [1.725, 6.186, 12.029], [9.46, 9.825, 6.379], [4.884, 4.292, 9.818], [7.665, 1.368, 8.211], [1.809, 9.397, 6.121], [8.063, 7.574, 9.899], [6.841, 5.403, 7.103], [6.835, 9.361, 8.13], [8.018, 9.054, 12.023], [0.56, 3.418, 10.04], [6.793, 7.977, 8.985], [0.389, 10.054, 5.595], [3.007, 0.001, 5.888], [5.992, 1.473, 14.61], [3.948, 2.685, 5.879], [3.4, 4.637, 9.234], [1.074, 7.456, 8.324], [0.328, 6.162, 5.558], [9.141, 1.09, 8.885], [9.542, 6.713, 6.436], [6.221, 10.396, 14.194], [3.537, 4.511, 7.652], [5.916, 2.39, 13.244], [7.383, 1.827, 15.394], [10.438, 4.891, 10.389], [3.166, 1.264, 8.043], [1.465, 8.93, 7.684], [0.866, 2.626, 11.414], [3.368, 8.239, 11.394], [2.218, 7.992, 5.359], [1.773, 0.2, 11.747], [7.272, 2.67, 12.334], [8.254, 5.712, 6.323], [3.358, 1.944, 10.772], [6.946, 0.243, 7.26], [2.175, 1.764, 11.886], [9.742, 8.772, 23.237], [2.738, 2.275, 21.669], [7.987, 4.679, 23.664], [7.991, 0.865, 22.149], [9.737, 2.277, 21.666], [4.489, 0.865, 22.152], [2.263, 8.867, 15.435], [7.966, 1.069, 20.014], [2.739, 7.523, 21.652], [0.99, 9.917, 23.669], [7.936, 6.322, 20.01], [7.993, 9.921, 23.67], [9.741, 4.995, 21.849], [6.241, 8.774, 23.241], [6.239, 10.25, 21.86], [0.992, 6.11, 22.132], [2.142, 0.453, 16.011], [1.659, 9.356, 13.662], [4.487, 9.92, 23.675], [1.012, 1.057, 19.933], [9.745, 7.523, 21.649], [2.741, 3.528, 23.25], [6.24, 3.531, 23.245], [7.988, 2.235, 23.621], [2.668, 2.339, 19.493], [9.739, 3.529, 23.248], [9.742, 10.249, 21.854], [0.116, 2.576, 15.214], [7.837, 10.302, 17.992], [7.719, 5.218, 18.187], [4.492, 2.233, 23.625], [8.213, 3.481, 19.163], [6.122, 7.83, 19.405], [0.99, 0.864, 22.148], [9.761, 2.224, 19.563], [0.933, 6.359, 19.901], [0.99, 7.474, 23.608], [9.696, 7.623, 19.611], [0.991, 4.673, 23.666], [1.587, 4.931, 18.223], [5.99, 9.186, 17.655], [0.746, 8.898, 19.268], [6.24, 4.996, 21.844], [7.993, 7.481, 23.603], [6.236, 2.276, 21.665], [2.742, 4.993, 21.852], [2.647, 7.846, 19.336], [7.991, 6.114, 22.13], [1.35, 6.99, 15.074], [4.492, 4.677, 23.666], [0.733, 3.596, 19.53], [2.74, 8.772, 23.24], [3.461, 4.251, 19.332], [9.819, 7.416, 16.099], [0.986, 2.23, 23.622], [2.805, 6.443, 17.997], [0.427, 9.054, 16.468], [8.281, 4.47, 16.476], [6.242, 7.526, 21.651], [6.416, 6.702, 17.643], [4.539, 1.673, 20.073], [8.003, 8.89, 19.435], [6.264, 1.145, 17.949], [3.008, 0.788, 18.339], [4.494, 7.48, 23.603], [2.725, 9.014, 17.63], [6.359, 2.334, 19.534], [2.74, 10.248, 21.856], [0.523, 5.469, 16.538], [4.292, 8.976, 15.646], [4.491, 6.112, 22.131], [1.161, 10.422, 17.884], [9.704, 0.858, 17.982], [8.271, 7.128, 14.996], [6.526, 7.822, 15.819], [5.8, 4.27, 18.865], [2.193, 4.641, 15.047], [4.409, 10.466, 17.066], [2.065, 2.561, 15.321], [8.289, 8.972, 16.598], [1.453, 5.658, 15.478], [5.758, 9.564, 13.23], [2.158, 3.11, 17.431], [10.172, 10.201, 12.712], [7.057, 6.541, 12.203], [9.29, 6.661, 17.905], [2.538, 2.148, 13.4], [4.741, 6.148, 19.922], [4.707, 1.483, 15.609], [4.416, 8.706, 19.741], [8.753, 3.203, 15.066], [5.852, 6.151, 14.746], [1.038, 10.061, 12.707], [4.653, 4.906, 19.33]]}, "structure_after_r2SCAN": {"cell_angstrom": [10.5, 10.5, 29.0], "elements": "O O Si O Si O Si O O O O Si O Si O O Si O O O O O O Si O O O O Si O O O Si Si Si O O Si O O Si O Si O O Si Si O O Si O Si Si O Si Si O O O O O O O O O O O Si O O Si Si Hf O O Hf O Hf Hf O O O O O O Hf O Hf O O O O O Hf Hf O Hf Hf O O Hf Hf O O Hf Hf Hf O O Hf O Hf O O O O O O Hf Hf O O O Hf O Hf O O O O O O O O O O O O Hf O O O Hf Hf O O Zr O O Zr Zr O B B O O O O O O O O Zr O B B", "tags": "1110001100010010101011111100111101111010010011000101000010111001101101012222221122122222112122221221112112112121112222121212112111211111211211211111111111111111111111", "positions_angstrom": [[7.072, 3.181, 10.747], [3.242, 6.074, 9.928], [0.412, 6.321, 11.014], [10.055, 2.446, 9.121], [4.059, 4.326, 6.171], [10.076, 6.903, 7.963], [3.189, 6.629, 11.447], [7.972, 1.195, 12.354], [9.13, 8.247, 6.084], [6.52, 6.773, 7.926], [8.006, 0.011, 6.016], [4.563, 9.117, 10.768], [5.602, 4.932, 6.105], [1.937, 6.441, 5.863], [0.963, 7.421, 9.925], [5.473, 0.71, 6.754], [5.753, 6.614, 13.142], [7.048, 4.171, 8.158], [5.744, 8.25, 13.492], [9.766, 10.467, 7.869], [9.06, 0.26, 10.261], [5.599, 8.09, 10.079], [4.167, 10.171, 9.652], [4.012, 1.252, 9.429], [5.427, 1.981, 9.118], [9.67, 6.948, 11.839], [3.003, 5.303, 5.325], [2.064, 6.485, 7.489], [8.816, 10.443, 11.813], [8.186, 3.656, 13.135], [2.003, 3.795, 9.4], [4.406, 6.112, 12.391], [3.913, 1.186, 6.598], [8.179, 7.496, 11.509], [6.175, 3.412, 9.395], [5.218, 10.006, 11.978], [1.719, 6.161, 11.989], [9.46, 9.825, 6.379], [4.872, 4.282, 9.818], [7.665, 1.368, 8.211], [1.809, 9.397, 6.121], [8.077, 7.584, 9.882], [6.841, 5.403, 7.103], [6.835, 9.361, 8.13], [7.998, 9.042, 12.012], [0.542, 3.44, 10.018], [6.793, 7.977, 8.985], [0.389, 10.054, 5.595], [3.007, 0.001, 5.888], [5.93, 1.483, 14.524], [3.948, 2.685, 5.879], [3.393, 4.635, 9.226], [1.074, 7.456, 8.324], [0.328, 6.162, 5.558], [9.141, 1.09, 8.885], [9.542, 6.713, 6.436], [6.16, 10.386, 14.152], [3.537, 4.511, 7.652], [5.875, 2.393, 13.16], [7.32, 1.817, 15.325], [10.408, 4.907, 10.363], [3.166, 1.264, 8.043], [1.465, 8.93, 7.684], [0.858, 2.663, 11.397], [3.355, 8.238, 11.36], [2.218, 7.992, 5.359], [1.702, 0.201, 11.597], [7.249, 2.653, 12.276], [8.254, 5.712, 6.323], [3.354, 1.942, 10.725], [6.946, 0.243, 7.26], [2.146, 1.745, 11.795], [9.585, 8.828, 23.012], [2.582, 2.331, 21.443], [7.83, 4.735, 23.438], [7.834, 0.92, 21.923], [9.58, 2.333, 21.44], [4.332, 0.92, 21.926], [2.193, 8.83, 15.27], [7.81, 1.11, 19.787], [2.582, 7.578, 21.427], [0.833, 9.972, 23.444], [7.786, 6.369, 19.792], [7.836, 9.977, 23.444], [9.584, 5.051, 21.624], [6.084, 8.829, 23.016], [6.082, 10.305, 21.634], [0.835, 6.166, 21.906], [2.092, 0.436, 15.832], [1.659, 9.306, 13.477], [4.33, 9.976, 23.449], [0.844, 1.108, 19.726], [9.588, 7.579, 21.424], [2.584, 3.584, 23.025], [6.083, 3.587, 23.02], [7.831, 2.291, 23.396], [2.519, 2.367, 19.274], [9.582, 3.585, 23.022], [9.585, 10.305, 21.628], [0.096, 2.536, 15.102], [7.704, 10.361, 17.794], [7.582, 5.26, 17.979], [4.335, 2.289, 23.4], [8.05, 3.52, 18.958], [5.996, 7.879, 19.199], [0.833, 0.92, 21.922], [9.607, 2.269, 19.344], [0.799, 6.397, 19.684], [0.833, 7.53, 23.382], [9.553, 7.671, 19.389], [0.834, 4.729, 23.44], [1.44, 4.963, 18.016], [5.894, 9.224, 17.472], [0.603, 8.932, 19.043], [6.083, 5.052, 21.618], [7.836, 7.536, 23.378], [6.078, 2.331, 21.44], [2.585, 5.049, 21.626], [2.511, 7.868, 19.118], [7.834, 6.169, 21.904], [1.286, 6.975, 14.896], [4.335, 4.733, 23.44], [0.553, 3.648, 19.308], [2.583, 8.827, 23.014], [3.306, 4.296, 19.121], [9.72, 7.428, 15.888], [0.829, 2.286, 23.397], [2.647, 6.477, 17.76], [0.325, 9.075, 16.238], [8.198, 4.492, 16.3], [6.085, 7.582, 21.426], [6.297, 6.746, 17.46], [4.386, 1.723, 19.861], [7.887, 8.938, 19.234], [6.09, 1.173, 17.764], [2.847, 0.781, 18.174], [4.337, 7.535, 23.378], [2.6, 9.033, 17.433], [6.201, 2.387, 19.314], [2.583, 10.303, 21.631], [0.385, 5.443, 16.302], [4.22, 8.977, 15.503], [4.334, 6.168, 21.905], [1.01, 10.446, 17.654], [9.564, 0.9, 17.757], [8.184, 7.214, 14.786], [6.426, 7.901, 15.672], [5.644, 4.321, 18.646], [2.152, 4.638, 14.912], [4.273, 10.485, 16.913], [2.049, 2.54, 15.185], [8.198, 8.985, 16.459], [1.369, 5.641, 15.291], [5.708, 9.576, 13.158], [2.042, 3.108, 17.278], [10.149, 10.234, 12.686], [7.042, 6.519, 12.143], [9.184, 6.667, 17.701], [2.544, 2.081, 13.304], [4.575, 6.2, 19.692], [4.606, 1.512, 15.467], [4.279, 8.75, 19.509], [8.733, 3.17, 14.972], [5.799, 6.168, 14.678], [1.005, 10.055, 12.58], [4.495, 4.952, 19.104]]}, "run_times": ["melt and quench of 2 cells with the learned potential PET-MAD, 64 runs (166 atoms): 2,030 to 6,661 s each on 4 vCPUs (AMD EPYC, Intel Xeon).", "r²SCAN relaxation, 127 runs (166 atoms): 93 to 760 s each on 16 vCPUs (AMD EPYC, Intel Xeon).", "HSE06 single point, 4 runs (166 atoms): 392 to 608 s each on 16 vCPUs (AMD EPYC)."]}